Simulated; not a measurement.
{"formula": "AcRuPN", "space_group": "P4/nmm", "property": "plasma frequency and Fermi velocity", "method": {"name": "r²SCAN", "program": "The DFT code and BoltzTraP2 26.3.1", "known_error": "In our tests on 28 metals, its plasma frequencies missed the measured ones by 13% in the median and were mostly too high, most of all in the magnets Fe and FeSn, at 1.7 and 2.6 times the measured."}, "notes": ["BoltzTraP2 interpolated the bands from 160 irreducible k-points. The sums over the Fermi surface are at 300 K, without spin–orbit coupling. The plasma frequency is Drude's, unscreened. All electrons are taken to have one mean free path λ, which isn't calculated. Correlations that make electrons heavier are left out."], "structure": {"origin_choice": 2, "cell": {"a": 4.048, "c": 8.212}, "sites": [["Ac", "2c", 0.25, 0.25, 0.3296], ["Ru", "2a", 0.75, 0.25, 0], ["P", "2c", 0.25, 0.25, 0.8576], ["N", "2c", 0.25, 0.25, 0.6483]], "relaxed_in": "r²SCAN", "starting_structure": "a calculated one from the Alexandria database"}, "values": {"plasma_frequency_eV": 3.8, "rms_fermi_velocity_1e5_m_per_s": 5.94, "resistivity_times_mean_free_path_1e-16_ohm_m2": 20.6, "lowest_plasma_frequency_eV": 3.56, "highest_plasma_frequency_eV": 3.91, "resistivity_times_mean_free_path_along_best_axis_1e-16_ohm_m2": 19.0, "resistivity_times_mean_free_path_along_worst_axis_1e-16_ohm_m2": 24.7}, "ground_state": {"method": "r²SCAN", "program": "dft", "energy_above_hull_meV_per_atom": 0, "magnetic_order": "none"}, "notes_on_the_results": {"notes": ["The plasma frequency is 3.91 eV in the ab plane and 3.56 along c, with a root mean square of 3.80. On their own k-mesh, these sums have 0.26 states per eV and atom at the Fermi level.", "The resistivity times λ is 19.0 × 10⁻¹⁶ Ω m² in the ab plane and 24.7 along c, with a harmonic mean of 20.6."]}, "run_times": {"this_property": ["r²SCAN single point with band energies, 2 runs (8 atoms, 384 k-points): 24 s (bands at 65 k-points) and 45 s (bands at 160 k-points) on 4 vCPUs (Intel Xeon).", "r²SCAN single point with band energies (8 atoms, 384 k-points, bands at 320 k-points): 18 s on 16 vCPUs (Intel Xeon).", "BoltzTraP2, band interpolation and Boltzmann transport, 2 runs (8 atoms, 4 bands): 4 s (65 irreducible k-points) and 5 s (160 irreducible k-points) on 4 vCPUs (AMD EPYC).", "Together these used 10 vCPU-minutes."]}}